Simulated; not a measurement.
{"formula": "Mg2SiO4", "space_group": "Fd-3m", "property": "point defect", "of": {"defect": "Si on Mg's site"}, "method": {"name": "HSE06 supercell at one k-point, with the atoms held where r²SCAN left them after a search in PBEsol, and corrected for its size", "program": "VASP 6.6.1, with our DFT code for the band gap and the permittivities, and pydefect 0.10.1 for the correction", "known_error": "This sort of defect wasn't checked systematically, but donors' levels deeper than 0.1 eV were 0.3 eV from measured ones on average, and anion vacancies' 0.5 eV."}, "notes": ["Only the nearest neighbours are listed, so longer bonds may be left out.", "The remaining notes are on the crystal's structure and ground state.", "A real form can lie above another if it is made at high pressure or temperature. DFT can also misrank two forms, as r²SCAN puts rutile above anatase, and hcp Co above bcc.", "The gap in r²SCAN is typically 20 to 30% too narrow, by our tests."], "caution": "Some of these results are doubtful; see the notes after them.", "values": {"host_band_gap_eV": 6.98, "stable_charges": [2, 0, -1], "transition_levels": [{"charges": "+2/0", "above_valence_band_eV": 5.02, "below_conduction_band_eV": 1.96}, {"charges": "0/-1", "above_valence_band_eV": 6.69, "below_conduction_band_eV": 0.29}]}, "structure": {"origin_choice": 2, "cell": {"a": 8.061}, "sites": [["Mg", "16c", 0, 0, 0], ["Si", "8b", 0.375, 0.375, 0.375], ["O", "32e", 0.2558, 0.2558, 0.2558]], "relaxed_in": "r²SCAN", "starting_structure": "a calculated one from the Materials Project"}, "ground_state": {"method": "r²SCAN", "program": "our DFT code", "energy_above_hull_meV_per_atom": 55, "magnetic_order": "none"}, "notes_on_the_results": {"notes": ["Charges from +2 to −2 were calculated, in a supercell of 84 atoms whose images lie 9.9 Å apart. There, at one mean-value k-point, away from Γ, VASP relaxed 17 defect structures with PBEsol, and then, with r²SCAN, the best at each charge that the defect held. A relaxation stops, often at its first step in the second functional, once it is predicted to gain under 4 meV more in the first or 8 meV in the second, and that gain is counted. One that runs out of steps may have up to 50 meV left. The size correction (after Kumagai and Oba) uses a static permittivity of 7.5.", "VASP then ran HSE06 on five of the defect's structures and on the perfect cell, with the atoms held. Those are the states that were stable in r²SCAN or might become so, and the hybrid hasn't tested any other charge. The valence-band top is the perfect cell's highest level, moved by r²SCAN's step from its k-point to the true top, and the gap of 7.0 eV is HSE06's by our DFT code.", "As the Fermi level rises through the gap, the defect's charge goes from +2 to 0, then −1. (+2/0) lies 5.02 eV above the valence-band top and 1.96 eV below the conduction-band bottom. It takes more than one electron at once (negative U), and there the charge +1 lies 0.49 eV higher. (0/−1) lies 6.69 eV above the valence-band top and 0.29 eV below the conduction-band bottom.", "Counting from the valence-band top, the study from r²SCAN's energies, in the same gap, has (+2/0) at 5.12 eV; (0/−1) at 6.72 eV.", "At a charge of +2, it has 6 O at 1.86 Å, where Mg had 6 O at 2.06 Å. At a charge of 0, it has 3 O at 1.73 to 1.85 Å, where Mg had 6 O at 2.06 Å (of which 3 O are now 2.57 to 2.64 Å away), and lies 0.5 Å off the site. At a charge of −1, with one unpaired electron and 31% of the atoms' spin on one Si, it has 3 O at 1.87 to 2.04 Å, where Mg had 6 O at 2.06 Å (of which 3 O are now 2.51 to 2.63 Å away), and lies 0.3 Å off the site.", "HSE06 often makes so wide a gap too narrow, by a few tenths of an eV or, in the widest, by over 2 eV, so levels may lie further from one edge or both than is given, and one just inside the true gap may be missed.", "The remaining notes are on the crystal's structure and ground state.", "The crystal lies 55 meV per atom above another structure of this formula, a measured one (COD 9014297) in space group Pnma."]}, "run_times": {"this_property": ["Our DFT code, r²SCAN single point (14 atoms, 4×4×4 k-mesh): 2 s on 4 vCPUs (AMD EPYC 9R45).", "Our DFT code, HSE06 single point with band energies (14 atoms, 4×4×4 k-mesh, bands at 1 k-point): 18 s on 16 vCPUs (AMD EPYC).", "Our DFT code, r²SCAN single point with band energies (14 atoms, 5×5×5 k-mesh, bands at 4 k-points): 6 s on 4 vCPUs (AMD EPYC).", "Our DFT code, r²SCAN DFPT Γ-point phonons, permittivity and Born charges with their ground state (14 atoms, 4×4×4 k-mesh, further k-points of its own for the field's response): 22 s on 4 vCPUs (AMD EPYC 9R45).", "pydefect, finite-size charge corrections, 21 runs: 2 to 3 s each on 4 vCPUs (AMD EPYC), summing to 46 s.", "Its runs, timed or not, include those on the perfect crystal, and the semilocal search for the defect's structures."]}}